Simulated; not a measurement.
{"property": "formation energy and charge levels of a defect in a 2D semiconductor or insulator", "host": "monolayer MoSe₂ (2H)", "formula": "MoSe2", "defect": "Mn on a site of Mo", "symbol": "Mn_Mo", "series": ["Atoms on a site of Mo, in monolayer MoSe₂, with what is put in changing", "Monolayers with Mn on the site of a cation, with the host changing"], "method": "Plane-wave PAW DFT in our DFT code, on a free-standing monolayer that repeats only in its plane, with no symmetry and no vibrations. r²SCAN+rVV10 made 75 rough relaxations in a cell of 48 sites at one k-point, from different sites, remade bonds, random moves and net spins, and from the lowest neutral shapes among 120 relaxations in the learned potential PET-MAD and in another. r²SCAN+rVV10 relaxed the lowest few at each charge in the main cell of 108 sites at Γ, and HSE06, which has no dispersion here, relaxed the lowest few of those, and each charge's shape at the next. r²SCAN+rVV10 also tried HSE06's lowest. rev-vdW-DF2 relaxed only r²SCAN+rVV10's lowest, or failing that HSE06's. Each of these three functionals has its own lattice, which is held. Forces were brought under 0.025 eV/Å. The charges from −2 to +2 were tried. The screened hybrid is a single point on HSE06's structure. It is r²SCAN with a share of exact exchange that follows the sheet's calculated screening, from 6% at short range to 100% at long range. Spin–orbit coupling is only in the values that name it, which are single points with any moment along the normal. Each listed charge's lowest state in the main cell was tested by our DFT code's search for lower electronic states. A charged cell is corrected to a lone defect by our own form of the dielectric-slab correction (after Komsa and others, Phys. Rev. X 4, 031044), with r²SCAN+rVV10's static polarisabilities and the far atoms' potentials.", "lab_check_and_known_error": "This kind missed its lab check for levels, sites and ionisation energies, and passed it for the type of doping. The levels were measured by tunnelling in Mo and W dichalcogenides on substrates, while these sheets are free, and are themselves uncertain by 0.1 to 0.35 eV. With spin–orbit shifts added, HSE06's one-electron levels missed 21 measured depths by 0.30 eV on average (14% of the gap, against a mark of 10%), mostly by being shallower, and ordered 87% of clearly different pairs rightly. Its charge transition levels missed 12 by 0.29 eV (15%), the screened hybrid's by 0.27 (14%), and both ordered only 55% rightly. HSE06 had the measured type of doping in 24 of 26 cases, and the site, shape or spin in 10 of 14, some of them measured on thicker crystals, and two hosts' ionisation energies missed by 3% on average. Before doubtful measurements were set aside those were 25 of 29, 10 of 15 and, for three hosts, 6%. No formation energy was checked against a measurement. In r²SCAN+rVV10, and mostly in Mo and W dichalcogenides, a cell about twice as large moved formation energies and levels by 0.02 eV on average (under 1% of the mean energy or gap), though a shallow carrier's can move by 0.2. In that functional VASP repeated 49 formation energies to 0.02 eV on average (0.7% of their mean size), and 99 levels to under 0.01 eV (0.3% of the gap). In 59 cases from across this kind, a search with three times the starts found an HSE06 state that was over 0.1 eV lower (4% of a typical gap) at 10 of 195 charges, by up to 0.85 eV, though at none in a Mo or W dichalcogenide.", "definitions": "A defect counts as named while its guests stay near their sites and no other atom leaves its own by most of a bond. Other defects of the same atoms, such as swaps, weren't searched in full. Charge transition levels are thermodynamic, between the lowest shapes and spins found at each charge, and include the weakly screened energy of charging a sheet in vacuum. Of the band gaps, only the screened hybrid's and G₀W₀'s have that energy too, so a level just beyond another method's edge (a negative depth) can be inside a free sheet's gap. The screened hybrid's depths can be a few tenths of an eV too large, as its gap is mostly wider than G₀W₀'s and lacks spin–orbit coupling. A substrate or a dielectric would narrow the gap, and make donors and acceptors shallower. A carrier spreads over the cell if its mean weight on the outer half of the atoms is over 60% of that on all. A charge that is only such a carrier isn't counted, and a method that doesn't hold a charge has no value for its levels. A defect that is positive at mid-gap acts as a donor, and one that is negative as an acceptor, while a neutral one may still be a deep trap. There two charges are given where a level lies within 0.1 eV, and a neutral defect's spread carrier counts as given up. The screening length is 2π times the in-plane polarisability. One-electron levels are Kohn–Sham eigenvalues above that method's valence band, aligned by the far atoms with no charge correction. They're among the ten bands on either side of the last filled one, less those that spread over the cell. Without spin or spin–orbit coupling each holds two electrons. HSE06's solid reservoirs have r²SCAN+rVV10's cells, which are scaled to its own minimum unless they hold layers, chains or molecules. In a limit that is rich in one of the host's elements, the monolayer sets the other's, and no further compound is considered. A method in which the monolayer is unstable against its elements has no such limits. Heights count from the bent sheet, and nearest atoms are in Å from the defect's middle, with z along the normal. Moments are Hirshfeld's. A small v is a vacancy.", "notes": ["The functionals differ over magnetic metals, and HSE06 suits them least, so formation energies from metallic Mn are less sure, though the levels don't rest on that. In HSE06, r²SCAN+rVV10 and rev-vdW-DF2 that metal has 4.0, 2.8 and 0.5 μB, and a cohesion of 2.3, 3.3 and 4.0 eV an atom.", "Mn_Mo(+1) has opposed moments in HSE06, which favours them, so it may be a broken-symmetry stand-in for the true spin state. Its largest moment is 3.1 μB there, and 2.3 in r²SCAN+rVV10.", "Mn_Mo(+1) ended with other moments in rev-vdW-DF2 than it started with.", "Mn_Mo(0) has opposed moments in HSE06, which favours them, so it may be a broken-symmetry stand-in for the true spin state. Its largest moment is 3.1 μB there, and 2.4 in r²SCAN+rVV10.", "Mn_Mo(0) ended with other moments in rev-vdW-DF2 than it started with.", "Mn_Mo(-1) has opposed moments in HSE06, which favours them, so it may be a broken-symmetry stand-in for the true spin state. Its largest moment is 3.2 μB there, and 2.5 in r²SCAN+rVV10.", "At the charge +2, r²SCAN+rVV10 didn't hold a further hole at the defect."], "host_values": {"lattice_constants_Å": {"HSE06": [3.281], "r²SCAN+rVV10": [3.304], "rev-vdW-DF2": [3.304]}, "bonds_in_HSE06_Å": {"Mo–Se": [2.51]}, "band_gap_eV": {"HSE06": 1.98, "screened hybrid": 2.44, "r²SCAN+rVV10": 1.57, "rev-vdW-DF2": 1.49, "r²SCAN+rVV10 with spin–orbit coupling": 1.46, "G₀W₀ from r²SCAN, on HSE06's structure": 2.18}, "valence_band_from_the_vacuum_eV": {"HSE06": -5.72, "screened hybrid": -5.99, "r²SCAN+rVV10": -5.58, "rev-vdW-DF2": -5.53, "r²SCAN+rVV10 with spin–orbit coupling": -5.48}, "static_screening_length_in_r²SCAN+rVV10_Å": 49.5, "carriers_trapped_by_the_perfect_sheet": {"about": "In the same cells and methods, the sheet with no defect was searched for a pair of holes or of electrons that traps itself, from joined atoms and broken bonds, and in HSE06 for a single carrier, from a few distortions. A positive depth means that they are lower trapped than in the band, and a negative one that the state is metastable. No barrier to trapping was calculated, and none of this was checked against a measurement.", "states": [{"carriers": "an electron", "structure_in_HSE06": "No bond is made or broken. The largest moment is 0.53 μB, on Mo.", "transition": "(0/-1)", "below_the_conduction_band_eV": {"HSE06": -0.29, "screened hybrid": -0.07}}]}, "formation_energy_eV_per_formula_unit": {"HSE06": -2.31, "r²SCAN+rVV10": -2.05, "rev-vdW-DF2": -1.85}}, "formation_energy_when_neutral_eV": {"from α-Mn and bcc Mo": {"HSE06": 2.29, "r²SCAN+rVV10": 1.67, "rev-vdW-DF2": 1.61}, "on the two limits": "They are lower bounds, since a guest's own compounds with the host's elements may form first, which can raise them by several eV.", "Mo-rich, with Mn from α-Mn": {"HSE06": 2.29, "r²SCAN+rVV10": 1.67, "rev-vdW-DF2": 1.61}, "Se-rich, with Mn from α-Mn": {"HSE06": -0.02, "r²SCAN+rVV10": -0.38, "rev-vdW-DF2": -0.24}}, "charge_with_the_Fermi_level_at_mid_gap": {"HSE06": "0", "screened hybrid": "0", "r²SCAN+rVV10": "0", "rev-vdW-DF2": "0"}, "charges_stable_within_the_gap": {"HSE06": [1, 0, -1], "screened hybrid": [1, 0, -1]}, "charge_transition_levels": [{"transition": "(+1/0)", "from_the_vacuum_eV": {"HSE06": -5.17, "screened hybrid": -5.17, "r²SCAN+rVV10": -5.19, "rev-vdW-DF2": -5.08, "r²SCAN+rVV10 with spin–orbit coupling": -5.19}, "above_the_valence_band_eV": {"HSE06": 0.55, "screened hybrid": 0.82, "r²SCAN+rVV10": 0.39, "rev-vdW-DF2": 0.46, "r²SCAN+rVV10 with spin–orbit coupling": 0.29}, "below_the_conduction_band_eV": {"HSE06": 1.42, "screened hybrid": 1.62, "r²SCAN+rVV10": 1.18, "rev-vdW-DF2": 1.04, "r²SCAN+rVV10 with spin–orbit coupling": 1.17}}, {"transition": "(0/-1)", "from_the_vacuum_eV": {"HSE06": -4.38, "screened hybrid": -4.37, "r²SCAN+rVV10": -4.39, "rev-vdW-DF2": -4.26, "r²SCAN+rVV10 with spin–orbit coupling": -4.38}, "above_the_valence_band_eV": {"HSE06": 1.35, "screened hybrid": 1.61, "r²SCAN+rVV10": 1.19, "rev-vdW-DF2": 1.28, "r²SCAN+rVV10 with spin–orbit coupling": 1.1}, "below_the_conduction_band_eV": {"HSE06": 0.63, "screened hybrid": 0.82, "r²SCAN+rVV10": 0.38, "rev-vdW-DF2": 0.22, "r²SCAN+rVV10 with spin–orbit coupling": 0.37}}, {"transition": "(-1/-2)", "from_the_vacuum_eV": {"HSE06": -3.52, "screened hybrid": -3.49, "r²SCAN+rVV10": -3.5, "rev-vdW-DF2": -3.34, "r²SCAN+rVV10 with spin–orbit coupling": -3.5}, "above_the_valence_band_eV": {"HSE06": 2.2, "screened hybrid": 2.49, "r²SCAN+rVV10": 2.08, "rev-vdW-DF2": 2.19, "r²SCAN+rVV10 with spin–orbit coupling": 1.98}, "below_the_conduction_band_eV": {"HSE06": -0.22, "screened hybrid": -0.06, "r²SCAN+rVV10": -0.51, "rev-vdW-DF2": -0.7, "r²SCAN+rVV10 with spin–orbit coupling": -0.52}, "notes_on_the_results": {"caution": ["In HSE06 and the screened hybrid the perfect sheet's own level for trapped electrons is deeper than this one or within 0.2 eV of it, so in this step the defect holds them little better, if at all."]}}], "agreement_of_the_methods": "HSE06, r²SCAN+rVV10 and rev-vdW-DF2 agree on the sign of the formation energy from the elements, and span 0.68 eV, or 30% of the largest. HSE06, screened hybrid, r²SCAN+rVV10 and rev-vdW-DF2 agree on its charge at mid-gap. From the vacuum, the 4 functionals' (+1/0) levels span 0.11 eV, or 6% of HSE06's gap. From the vacuum, the 4 functionals' (0/-1) levels span 0.13 eV, or 7% of HSE06's gap. From the vacuum, the 4 functionals' (-1/-2) levels span 0.18 eV, or 9% of HSE06's gap.", "states": [{"charge": 1, "method": "HSE06", "net_spin_μB": 0, "structure": "One Mn lies on a site of Mo, with 6 Se at 2.48 Å and 6 Mo at 3.33 Å.", "largest_moments_μB": ["Mn 3.15", "Mo -0.35", "Mo -0.35", "Mo -0.35", "Mo -0.35", "Mo -0.35", "Mo -0.35"], "Bader_charges_e": ["Mn +0.96"], "one_electron_levels_in_the_gap_eV": {"HSE06": ["1.21 (×2): up, empty, 59% on Mo, 35% on Se, 6% on Mn", "1.26: up, empty, 67% on Mo, 28% on Se, 5% on Mn", "1.38 (×2): up, empty, 70% on Se, 22% on Mn, 8% on Mo", "1.71: down, empty, 78% on Mo, 22% on Se"], "r²SCAN+rVV10 with spin–orbit coupling": ["0.70: empty", "0.76 (×2): empty", "1.13 (×2): empty", "1.31: empty"]}, "charge_correction_eV": 0.71, "nearest_atoms": ["Mn 0.00 0.00 0.00", "Se -1.63 -0.94 -1.61", "Se 0.00 1.88 1.61", "Se 0.00 1.88 -1.61", "Se -1.63 -0.94 1.61", "Se 1.63 -0.94 1.61", "Se 1.63 -0.94 -1.61", "Mo -1.66 2.88 0.00", "Mo 1.67 -2.88 0.00", "Mo 3.33 0.00 0.00", "Mo 1.66 2.88 0.00", "Mo -3.33 0.00 0.00", "Mo -1.67 -2.88 0.00"], "next_states_found": [{"higher_by_eV": {"HSE06": 0.37}, "net_spin_μB": 2, "structure": "One Mn lies 0.16 Å sideways from a site of Mo, with 6 Se at 2.43 (×2) and 2.50 (×4) Å and 4 Mo at 3.21 (×2) and 3.33 (×2) Å. Its moments are opposed (a broken-symmetry state), so this isn't a true gap between multiplets."}, {"higher_by_eV": {"HSE06": 1.04}, "net_spin_μB": 0, "structure": "One Mn lies on a site of Mo, with 6 Se at 2.41 Å and 6 Mo at 3.27 Å."}]}, {"charge": 0, "method": "HSE06", "net_spin_μB": 1, "structure": "One Mn lies 0.12 Å sideways from a site of Mo, with 6 Se at 2.45 (×2) and 2.48 (×4) Å and 6 Mo at 3.25 (×2), 3.31 (×2) and 3.45 (×2) Å.", "largest_moments_μB": ["Mn 3.14", "Mo -0.35", "Mo -0.34", "Mo -0.34", "Mo -0.34", "Se -0.15", "Se -0.15"], "Bader_charges_e": ["Mn +0.98"], "one_electron_levels_in_the_gap_eV": {"HSE06": ["0.51: up, filled, 62% on Mo, 33% on Se, 5% on Mn", "1.34: up, empty, 64% on Mo, 30% on Se, 6% on Mn", "1.42: up, empty, 56% on Mo, 38% on Se, 7% on Mn", "1.56: up, empty, 71% on Se, 21% on Mn, 9% on Mo", "1.59: up, empty, 65% on Se, 26% on Mn, 9% on Mo", "0.20: down, filled, 67% on Mo, 27% on Se, 6% on Mn", "1.84: down, empty, 78% on Mo, 22% on Se"], "r²SCAN+rVV10 with spin–orbit coupling": ["0.13: filled", "0.48: filled", "0.85: empty", "0.98: empty", "1.27: empty", "1.37: empty"]}, "nearest_atoms": ["Mn 0.00 0.00 0.00", "Se 1.70 -0.84 1.59", "Se 1.70 -0.84 -1.59", "Se 0.13 1.90 1.59", "Se 0.13 1.90 -1.59", "Se -1.59 -0.92 1.63", "Se -1.59 -0.92 -1.63", "Mo -3.25 0.03 0.00", "Mo -1.60 -2.83 0.00", "Mo -1.54 2.93 0.00", "Mo 1.77 -2.80 0.00", "Mo 3.45 0.12 0.00", "Mo 1.83 2.92 0.00"], "next_states_found": [{"higher_by_eV": {"HSE06": 0.4}, "net_spin_μB": 3, "structure": "One Mn lies 0.14 Å sideways from a site of Mo, with 6 Se at 2.43 (×2), 2.48 (×2) and 2.51 (×2) Å and 6 Mo at 3.19, 3.26, 3.31, 3.42, 3.48 and 3.51 Å. Its moments are opposed (a broken-symmetry state), so this isn't a true gap between multiplets."}]}, {"charge": -1, "method": "HSE06", "net_spin_μB": 2, "structure": "One Mn lies 0.14 Å sideways from a site of Mo, with 6 Se at 2.45 (×4) and 2.48 (×2) Å and 6 Mo at 3.22 (×2), 3.37 (×2) and 3.45 (×2) Å.", "largest_moments_μB": ["Mn 3.16", "Mo -0.30", "Mo -0.30", "Mo 0.19", "Mo 0.18", "Se -0.14", "Se -0.14"], "Bader_charges_e": ["Mn +1.01"], "one_electron_levels_in_the_gap_eV": {"HSE06": ["0.64: up, filled, 57% on Mo, 37% on Se, 6% on Mn", "0.71: up, filled, 64% on Mo, 30% on Se, 5% on Mn", "1.53: up, empty, 56% on Mo, 37% on Se, 7% on Mn", "1.74: up, empty, 70% on Se, 21% on Mn, 9% on Mo", "1.83: up, empty, 63% on Se, 27% on Mn, 10% on Mo", "0.05: down, filled, 66% on Mo, 28% on Se, 6% on Mn", "0.29 (×2): down, filled, 65% on Mo, 29% on Se, 6% on Mn"], "r²SCAN+rVV10 with spin–orbit coupling": ["0.18: filled", "0.24: filled", "0.66 (×2): filled", "1.12: empty", "1.43: empty"]}, "charge_correction_eV": 0.72, "nearest_atoms": ["Mn 0.00 0.00 0.00", "Se 1.67 -0.96 1.56", "Se 1.67 -0.96 -1.56", "Se 0.14 1.84 1.61", "Se 0.14 1.84 -1.61", "Se -1.52 -1.04 1.61", "Se -1.52 -1.04 -1.61", "Mo -1.51 2.84 0.00", "Mo -3.22 -0.11 0.00", "Mo 1.74 -2.98 0.00", "Mo 3.45 -0.03 0.00", "Mo -1.54 -3.01 0.00", "Mo 1.83 2.83 0.00"], "next_states_found": [{"higher_by_eV": {"HSE06": 0.33}, "net_spin_μB": 4, "structure": "One Mn lies 0.14 Å sideways from a site of Mo, with 6 Se at 2.42 (×2) and 2.50 (×4) Å and 4 Mo at 3.22 (×2) and 3.36 (×2) Å."}, {"higher_by_eV": {"HSE06": 0.38}, "net_spin_μB": 4, "structure": "One Mn lies 0.27 Å sideways from a site of Mo, with 6 Se at 2.43 (×2), 2.47 (×2) and 2.74 (×2) Å and 4 Mo at 3.10, 3.15, 3.33 and 3.45 Å. Its moments are opposed (a broken-symmetry state), so this isn't a true gap between multiplets."}]}, {"charge": -2, "method": "HSE06", "net_spin_μB": 3, "structure": "One Mn lies on a site of Mo, with 6 Se at 2.46 Å and 6 Mo at 3.36 Å.", "largest_moments_μB": ["Mn 3.25", "Se -0.09", "Se -0.09", "Se -0.09", "Se -0.09", "Se -0.09", "Se -0.09"], "Bader_charges_e": ["Mn +1.05"], "one_electron_levels_in_the_gap_eV": {"HSE06": ["0.79: up, filled, 68% on Mo, 27% on Se, 5% on Mn", "0.93 (×2): up, filled, 54% on Mo, 39% on Se, 7% on Mn", "1.95 (×2): up, empty, 65% on Se, 25% on Mn, 10% on Mo", "0.44 (×3): down, filled, 63% on Mo, 29% on Se, 8% on Mn"], "r²SCAN+rVV10 with spin–orbit coupling": ["0.28: filled", "0.37 (×2): filled", "0.76: filled", "0.92 (×2): filled"]}, "charge_correction_eV": 2.9, "nearest_atoms": ["Mn 0.00 0.00 0.00", "Se 1.63 -0.94 1.59", "Se 0.00 1.88 1.59", "Se 1.63 -0.94 -1.59", "Se -1.63 -0.94 1.59", "Se 0.00 1.88 -1.59", "Se -1.63 -0.94 -1.59", "Mo -1.69 2.91 0.00", "Mo 1.67 -2.92 0.00", "Mo 1.69 2.91 0.00", "Mo -3.36 0.01 0.00", "Mo -1.67 -2.92 0.00", "Mo 3.36 0.01 0.00"], "next_states_found": [{"higher_by_eV": {"HSE06": 0.09}, "net_spin_μB": 3, "structure": "One Mn lies 0.25 Å sideways from a site of Mo, with 6 Se at 2.45 (×4) and 2.73 (×2) Å and 4 Mo at 3.17 (×2) and 3.35 (×2) Å. Its moments are opposed (a broken-symmetry state), so this isn't a true gap between multiplets."}, {"higher_by_eV": {"HSE06": 0.29}, "net_spin_μB": 5, "structure": "One Mn lies 0.26 Å sideways from a site of Mo, with 6 Se at 2.42 (×2), 2.48 (×2) and 2.74 (×2) Å and 4 Mo at 3.11, 3.22, 3.27 and 3.51 Å. Its moments are opposed (a broken-symmetry state), so this isn't a true gap between multiplets."}]}], "run_times": ["r²SCAN+rVV10 single point in our DFT code (48 atoms): 16 s on 4 vCPUs (AMD EPYC).", "r²SCAN+rVV10 rough relaxations of the search, up to eight in turn, in our DFT code, 19 runs (48 atoms): 37 to 1,713 s each on 4 vCPUs (AMD EPYC, Intel Xeon).", "relaxations with a learned potential, and not DFT (48 atoms): 3 s on one shared H100.", "relaxations with the learned potential PET-MAD, and not DFT (48 atoms): 68 s on 16 vCPUs (AMD EPYC).", "r²SCAN+rVV10 single point in our DFT code, 6 runs (108 atoms): 37 to 159 s each on 16 vCPUs (AMD EPYC).", "r²SCAN+rVV10 relaxation in our DFT code, 14 runs (108 atoms): 127 to 499 s each on 16 vCPUs (AMD EPYC, Intel Xeon).", "HSE06 single point in our DFT code (108 atoms): 18 s on one H200.", "HSE06 relaxation in our DFT code, 7 runs (108 atoms): 381 to 1,113 s each on 16 vCPUs (AMD EPYC, Intel Xeon).", "HSE06 relaxation in our DFT code, 8 runs (108 atoms): 13 to 34 s each on one H200.", "HSE06 relaxation in our DFT code (108 atoms): 29 s on one H100.", "HSE06 search for a lower electronic state in our DFT code, 4 runs (108 atoms): 50 to 104 s each on one H200.", "r²SCAN+rVV10 search for a lower electronic state in our DFT code, 4 runs (108 atoms): 371 to 414 s each on 16 vCPUs (AMD EPYC).", "screened hybrid single point in our DFT code (108 atoms): 23 s on one H200.", "screened hybrid single point with a search for a lower electronic state in our DFT code, 4 runs (108 atoms): 89 to 121 s each on one H200.", "rev-vdW-DF2 single point in our DFT code (108 atoms): 30 s on 16 vCPUs (AMD EPYC).", "rev-vdW-DF2 relaxation with a search for a lower electronic state in our DFT code, 4 runs (108 atoms): 221 to 259 s each on 16 vCPUs (AMD EPYC).", "r²SCAN+rVV10 spin–orbit single point in our DFT code (108 atoms): 14 s on one H200.", "r²SCAN+rVV10 spin–orbit single point with a search for a lower electronic state in our DFT code, 4 runs (108 atoms): 35 to 40 s each on one H200.", "HSE06 search for a lower electronic state in our DFT code (108 atoms): 2,899 s on 32 vCPUs (AMD EPYC)."]}